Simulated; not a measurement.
{"formula": "MgWRh6", "space_group": "P4/mmm", "property": "electric field gradients and quadrupole couplings", "method": {"name": "r²SCAN", "program": "dft", "known_error": "In our tests on 74 crystals, 83 quadrupole couplings of various elements lay typically 10% from the measured ones, and within 25% four times in five, though small ones can be far off."}, "notes": ["The gradients are for atoms at rest. Vzz is the tensor's principal value of largest size. A coupling is the size of eQVzz/h, for the isotope's tabulated quadrupole moment Q (Stone, IAEA, INDC(NDS)-0833, 2021). A site's number counts its element's sites in the structure's order.", "Spin–orbit coupling is left out, which can move the gradients at and beside W. In our tests it moved some heavy elements' by next to nothing, and Bi's in Bi₂Se₃ by over half.", "We haven't compared a gradient at W with measurement, so the known error doesn't cover it."], "caution": "Some of these results are doubtful; see the notes after them.", "values": {"sites": {"Mg": {"Vzz_1e21_V_per_m2": 0.2, "asymmetry": 0.0, "Vzz_axis": "along c", "isotope": "25Mg", "quadrupole_coupling_size_MHz": 0.942, "highest_NQR_line_MHz": 0.283}, "W": {"Vzz_1e21_V_per_m2": -5.37, "asymmetry": 0.0}, "Rh1": {"Vzz_1e21_V_per_m2": 3.49, "asymmetry": 0.32}, "Rh2": {"Vzz_1e21_V_per_m2": -3.19, "asymmetry": 0.25}}}, "structure": {"cell": {"a": 5.442, "c": 3.813}, "sites": [["Mg", "1a", 0, 0, 0], ["W", "1c", 0.5, 0.5, 0], ["Rh", "2f", 0, 0.5, 0], ["Rh", "4k", 0.2561, 0.2561, 0.5]], "relaxed_in": "r²SCAN", "starting_structure": "a guess, made by putting other elements into another crystal's structure, and relaxing or resizing it with learned potentials"}, "ground_state": {"method": "r²SCAN", "program": "dft", "energy_above_hull_meV_per_atom": 0, "magnetic_order": "none"}, "notes_on_the_results": {"notes": ["At W, Rh1 and Rh2, a coarser mesh of k-points may change the gradient by up to a quarter, or by 0.04 × 10²¹ V/m² where it is small."]}, "run_times": {"this_property": ["r²SCAN single point with electric field gradients (8 atoms, 3,388 k-points): 14 s on 16 vCPUs (AMD EPYC).", "r²SCAN single point with electric field gradients (8 atoms, 1,620 k-points): 26 s on 4 vCPUs (AMD EPYC).", "Together these used 5.5 vCPU-minutes."]}}